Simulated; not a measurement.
{"title": "2 Bi (top layer) → Bi₂(g) + a dimer vacancy, at the two atoms of one dimer (bare Bi and bare Bi) on Si(001)-2×1", "sort": "desorption of a group V dimer", "process": "epitaxy on Si from the vapour, or its doping, pretreatment or contamination", "equation": "2 Bi (top layer) → Bi₂(g) + a dimer vacancy", "surface": "Si(001)-2×1: rows of dimers, eight to a cell. It is clean. The site is the two atoms of one dimer (Bi and Bi), which are bare.", "series": [{"series": "desorption of a group V dimer, as the top layers change (reaction: 2 Bi (top layer) → Bi₂(g) + a dimer vacancy; crystal: Si; face: (001)-2×1; cover of the other sites: none; at the two atoms of one dimer (bare Bi and bare Bi))", "what_changes": "the top layers", "here": "the crystal's own"}, {"series": "desorption of a group V dimer, as the reaction changes (crystal: Si; face: (001)-2×1; cover of the other sites: none; site: the two atoms of one dimer)", "what_changes": "the reaction", "here": "2 Bi (top layer) → Bi₂(g) + a dimer vacancy, at the two atoms of one dimer (bare Bi and bare Bi)"}, {"series": "desorption of a group V dimer, as the crystal changes (reaction: 2 Bi (top layer) → Bi₂(g) + a dimer vacancy; face: (001)-2×1; cover of the other sites: none; at the two atoms of one dimer (bare Bi and bare Bi))", "what_changes": "the crystal", "here": "Si"}, {"series": "desorption of a group V dimer, as the strain changes (reaction: 2 Bi (top layer) → Bi₂(g) + a dimer vacancy; crystal: Si; face: (001)-2×1; cover of the other sites: none; at the two atoms of one dimer (bare Bi and bare Bi))", "what_changes": "the strain", "here": "none"}], "method": {"slab": "The slab has 7 atomic layers, and was built at the bulk's r²SCAN+rVV10 lattice constants. Its lowest two layers are held, as is the underside's ending of H. The top's reconstruction and cover were chosen, and weren't tested against others. For this record DFT relaxed all but the 64 held atoms of the slab's 144 (Bi₂Si₁₁₀H₃₂), in a periodic cell of 15.37 by 15.37 Å at 90° (2.36 nm²) that is 22.5 Å high.", "dft": "Plane-wave PAW DFT in our DFT code, with a cutoff of 510 eV (around which the plane waves fade out), the single k-point (0.25, 0.25), Gaussian smearing of 0.02 eV and a dipole correction. Each gas is one molecule in a box, at the same cutoff. Structures were converged on r²SCAN+rVV10's own forces, to 0.03 eV/Å unless a doubt says otherwise, by our optimiser, in which a learned potential only chooses the next point. Each energy is then a single point with a search for lower electronic states, magnetic ones included. The values in HSE06-D3(BJ), rev-vdW-DF2 and RPBE are such single points on r²SCAN+rVV10's structures, and not those methods' own minima or saddles. RPBE has no dispersion term, so can put a state that dispersion binds, as it does a large adsorbed molecule, far too high.", "search": "Paths were searched with the potential PET-MAD (PET-MAD-S 1.6, learned from r²SCAN without spin), with D3(BJ) added. From 1 choice of reacting atoms it relaxed 240 poses with the bonds half made, tried to climb from 15 of them to saddles, and drove the bonds from 78 other starts, and found 0 paths. A path, or another reaction altogether, may exist.", "zero_point_terms": "They are harmonic, from the vibrations of 16 atoms at and around the reacting bonds, with all the others held. Each is for r²SCAN+rVV10's own states, and needn't suit a method whose value is between others."}, "known_errors": ["This sort of step hasn't been checked against measurements. Where 17 of our saddles' energies from the gas were set against experiments, mostly for small molecules on silicon and metals, r²SCAN+rVV10 was off by 0.38 eV on average (70% of their mean size), and too low in 16. On the same structures the error was 0.30 eV (55%) in rev-vdW-DF2, 0.28 eV (51%) in RPBE.", "In 94 random steps of this kind, a second search with two to four times the tries found a path more than 0.1 eV lower, or one with no barrier, in 6, where barriers averaged 1.0 eV. Six slower ones hadn't ended, and neither search can find a mechanism that wasn't among its routes.", "On our structures, mostly of non-metals, VASP's single points repeated 133 of r²SCAN+rVV10's barriers to 0.008 eV on average (1% of their mean size), and 159 reaction energies to 0.012 eV (1%). A finer k-mesh moved such values by under 0.01 eV on average (under 1%), and by 0.17 eV at most.", "Energies are electronic ones, extrapolated to no smearing, with no zero-point, thermal or entropy terms and no spin–orbit coupling. They hold for this slab and coverage, and the slab's size wasn't varied for this case."], "doubts": ["Some of these results are doubtful; see the notes after them."], "reacting_bonds": {"where_the_product's_search_began": "the two atoms leave together", "bonds_to_break": ["Bi11–Si23", "Bi11–Si27", "Bi12–Si28", "Bi12–Si24"]}, "outcome": "No path for this step was found, so the barrier is unknown. One search ended thus: “The search with the potential found no path.” The product is the lowest that a separate search with the potential found, relaxed by DFT.", "values": [{"quantity": "barrier", "definition": "No path was found.", "eV": null}, {"quantity": "reaction energy", "definition": "The energy of the products apart less that of the surface before the step. It's negative where the step releases energy. The surface after is the lowest of 3 relaxed forms.", "eV": {"r²SCAN+rVV10": 5.56, "HSE06-D3(BJ)": 6.34, "rev-vdW-DF2": 5.1, "RPBE": 4.24}, "agreement": "The slab's 3 methods with dispersion agree on the sign, and span 1.24 eV, or 22% of r²SCAN+rVV10's value. RPBE, without dispersion, has the same sign as r²SCAN+rVV10.", "zero_point_term_to_add_eV": {"r²SCAN+rVV10": -0.09}}], "notes": ["HSE06-D3(BJ)'s values are less sure, since the program warned of the surface before the step and the surface after the step (dispersion reference change).", "In rev-vdW-DF2 the atoms' moments differ much from r²SCAN+rVV10's in the surface after the step and the leaving gas.", "RPBE's values are less sure, since the program warned of the surface after the step (unconfirmed state).", "In RPBE the atoms' moments differ much from r²SCAN+rVV10's in the surface after the step and the leaving gas."], "states": {"about": "All of these are r²SCAN+rVV10's, unless a key names another method. An atom's number is its place in the cell, and a bonded neighbour is any atom within about 1.3 times the sum of the covalent radii, which at a saddle can be a mere contact. Energies count from the surface before the step, with any arriving gas far away. Bader's charges are left out where their basins were doubtful, and on a slab with covalent bonds between like atoms, where their signs can mislead. Löwdin's are on another scale, and are too positive by the electrons that their orbitals miss, as their mean shows. Atoms' moments are Hirshfeld's. A slab's gap and edges are those of the whole thin slab at its k-points, surface states and underside included, so they aren't the material's own. Those points omit Γ, so they can overstate even the slab's gap, and serve only to compare states. Where a molecule has no bound empty level, its LUMO is a state of its box. The dipole is the whole cell's, and is positive where its positive end is on top.", "in_order": [{"state": "the surface before the step", "is": "a minimum", "energy_eV": 0.0, "lengths_Å": {"Bi11–Si23": 2.68, "Bi11–Si27": 2.68, "Bi12–Si28": 2.69, "Bi12–Si24": 2.69}, "bonded_neighbours_Å": {"Bi11": "Si27 2.68, Si23 2.68, Bi12 3.08", "Bi12": "Si28 2.69, Si24 2.69, Bi11 3.08", "Si23": "Si39 2.33, Si7 2.37, Si38 2.38, Bi11 2.68", "Si24": "Si8 2.33, Si39 2.36, Si40 2.38, Bi12 2.69", "Si27": "Si43 2.33, Si15 2.37, Si42 2.38, Bi11 2.68", "Si28": "Si16 2.33, Si43 2.36, Si44 2.38, Bi12 2.69"}, "loewdin_charges_e": {"Bi11": 0.15, "Bi12": 0.16, "Si23": 0.03, "Si24": -0.02, "Si27": 0.03, "Si28": -0.02, "mean of all atoms": 0.04}, "gap_eV": {"r²SCAN+rVV10": 0.64, "HSE06-D3(BJ)": 1.02}, "band_edges_from_the_vacuum_eV": {"r²SCAN+rVV10": {"highest_filled": -5.23, "lowest_empty": -4.59}, "HSE06-D3(BJ)": {"highest_filled": -5.39, "lowest_empty": -4.38}}, "dipole_e_Å": -0.14}, {"state": "the surface after the step", "is": "a minimum", "bonded_neighbours_Å": {"Si23": "Si39 2.38, Si38 2.38, Si7 2.39, Si27 2.75", "Si24": "Si39 2.38, Si40 2.38, Si8 2.43, Si28 2.74", "Si27": "Si43 2.38, Si42 2.38, Si15 2.40, Si23 2.75", "Si28": "Si43 2.37, Si44 2.38, Si16 2.44, Si24 2.74"}, "loewdin_charges_e": {"Si23": 0.03, "Si24": 0.04, "Si27": 0.03, "Si28": 0.05, "mean of all atoms": 0.04}, "moments_muB": {"cell": 0.0, "Si3": -0.36, "Si4": 0.34, "Si16": -0.28, "Si8": 0.27}, "gap_eV": {"r²SCAN+rVV10": 0.42, "HSE06-D3(BJ)": 0.72}, "band_edges_from_the_vacuum_eV": {"r²SCAN+rVV10": {"highest_filled": -5.0, "lowest_empty": -4.58}, "HSE06-D3(BJ)": {"highest_filled": -5.09, "lowest_empty": -4.38}}, "dipole_e_Å": -0.13, "other_bonds_since_the_reactants": "Si23–Si27 and Si24–Si28 formed"}, {"state": "the leaving gas", "is": "a molecule of Bi₂", "bonded_neighbours_Å": {"Bi11": "Bi12 2.66", "Bi12": "Bi11 2.66"}, "loewdin_charges_e": {"Bi11": 0.04, "Bi12": 0.04, "mean of all atoms": 0.04}, "moments_muB": {"molecule": 0.0, "Bi11": 0.87, "Bi12": -0.87}, "homo_lumo_gap_eV": {"r²SCAN+rVV10": 2.53, "HSE06-D3(BJ)": 2.71}}]}, "structures": {"about": "Positions in Å of the reacting groups and the atoms that hold them, with the vacuum along +z. The slab is periodic in its plane, so two bonded atoms may be printed a cell apart. The minima and saddles are r²SCAN+rVV10's.", "the surface before the step": "Si7 8.28 3.83 15.21; Si8 10.50 3.78 14.51; Bi11 7.99 7.69 15.54; Bi12 11.06 7.69 15.60; Si15 8.28 11.55 15.21; Si16 10.49 11.60 14.51; Si23 7.79 5.67 13.79; Si24 11.42 5.77 13.75; Si27 7.79 9.71 13.79; Si28 11.42 9.61 13.75; Si38 5.77 5.75 12.55; Si39 9.57 5.81 12.29; Si40 13.47 5.75 12.53; Si42 5.77 9.62 12.55; Si43 9.57 9.57 12.29; Si44 13.46 9.63 12.53", "the surface after the step": "Si7 8.52 4.23 14.60; Si8 10.78 4.25 14.76; Si15 8.55 11.13 14.60; Si16 10.80 11.12 14.83; Si23 7.76 6.31 13.70; Si24 11.46 6.32 13.70; Si27 7.75 9.06 13.70; Si28 11.46 9.06 13.70; Si38 5.75 5.82 12.51; Si39 9.61 5.92 12.26; Si40 13.46 5.84 12.51; Si42 5.75 9.55 12.51; Si43 9.61 9.46 12.27; Si44 13.46 9.54 12.51"}, "notes_on_the_results": {"doubts": ["The program warned of the electronic state or energy of the surface after the step (unconfirmed state)."]}, "run_times": ["relaxations with the learned potential PET-MAD and D3(BJ) (144 atoms): 65 s on 8 vCPUs (AMD EPYC).", "r²SCAN+rVV10 relaxation in our DFT code, with the learned potential PET-MAD choosing the steps, 9 runs (142 to 144 atoms): 55 to 256 s each on 16 vCPUs (AMD EPYC, Intel Xeon).", "r²SCAN+rVV10 single point in our DFT code, with a search for lower electronic states, 9 runs (142 to 144 atoms): 132 to 1,002 s each on 16 vCPUs (AMD EPYC).", "search for the step's paths with the learned potential PET-MAD and D3(BJ), 2 runs (144 atoms): 3,620 to 11,808 s each on 16 vCPUs (AMD EPYC).", "search for the lowest product with the learned potential PET-MAD and D3(BJ) (144 atoms): 236 s on 16 vCPUs (AMD EPYC).", "r²SCAN+rVV10 relaxation of a molecule in our DFT code, with the learned potential PET-MAD choosing the steps, 2 runs (2 atoms): 32 to 34 s each on 8 vCPUs (AMD EPYC, Intel Xeon).", "r²SCAN+rVV10 single point of a molecule in our DFT code, with a search for lower electronic states, 2 runs (2 atoms): 73 to 185 s each on 8 vCPUs (AMD EPYC, Intel Xeon).", "rev-vdW-DF2 single point of a molecule in our DFT code, with a search for lower electronic states (2 atoms): 21 s on 8 vCPUs (AMD EPYC).", "RPBE single point of a molecule in our DFT code, with a search for lower electronic states (2 atoms): 12 s on 8 vCPUs (AMD EPYC).", "HSE06-D3(BJ) single point of a molecule in our DFT code, with a search for lower electronic states (2 atoms): 25 s on 8 vCPUs (AMD EPYC).", "rev-vdW-DF2 single point in our DFT code, with a search for lower electronic states, 2 runs (142 to 144 atoms): 82 to 185 s each on 16 vCPUs (AMD EPYC).", "RPBE single point in our DFT code, with a search for lower electronic states, 2 runs (142 to 144 atoms): 54 to 452 s each on 16 vCPUs (AMD EPYC).", "HSE06-D3(BJ) single point in our DFT code, with a search for lower electronic states, 2 runs (142 to 144 atoms): 19 to 28 s each on one H200.", "r²SCAN+rVV10 force constants by finite differences in our DFT code, 2 runs (142 to 144 atoms): 1,489 to 5,064 s each on 16 vCPUs (AMD EPYC).", "r²SCAN+rVV10 force constants by finite differences in our DFT code (2 atoms): 110 s on 8 vCPUs (AMD EPYC)."]}